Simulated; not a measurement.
{"formula": "SnS", "space_group": "P6_3mc", "property": "band gap", "method": {"name": "HSE06, without phonons or spin–orbit coupling, but for the values that name the coupling", "program": "dft", "known_error": "In our tests on 27 semiconductors to which it gave under 1 eV, HSE06 missed the measured gap by 0.2 eV on average."}, "notes": ["The change that spin–orbit coupling makes to the gap is from HSE06 made self-consistent with it."], "caution": "The crystal's structure or ground state is in some doubt; see the notes after the results.", "structure": {"cell": {"a": 3.797, "c": 8.699}, "sites": [["Sn", "2a", 0, 0, 0], ["S", "2b", "1/3", "2/3", 0.1675]], "relaxed_in": "r²SCAN+rVV10", "starting_structure": "a calculated one from the Alexandria database"}, "values": {"band_gap_eV": 0.25, "gap_type": "indirect", "valence_top_at": "Γ", "conduction_bottom_at": "M", "least_direct_gap_eV": 1.33, "least_direct_gap_at": "Γ", "band_gap_with_spin_orbit_eV": 0.23, "least_direct_gap_with_spin_orbit_eV": 1.29}, "measured": ["Measured on SnS (orthorhombic (GeS-type, Pnma)): band gap 1.09 eV (single crystal, 300 K, optical absorption).", "Measured on SnS (orthorhombic (GeS-type, Pnma)): band gap 1.16 eV (single crystal, 20 K, x-polarised optical absorption).", "Measured on SnS (α, herzenbergite): band gap 1.1 eV (bulk).", "Measured on SnS (alpha-SnS, orthorhombic Pnma): smallest direct gap 1.39 eV (single crystal, 27 K, spectroscopic ellipsometry).", "Measured on SnS (orthorhombic layered, Pnma): smallest direct gap 1.33 eV (single crystal, 300 K, spectroscopic ellipsometry).", "Measured on SnS (orthorhombic, Pnma): smallest direct gap 1.3 eV (approximate)."], "ground_state": {"method": "r²SCAN+rVV10", "program": "dft", "energy_above_hull_meV_per_atom": 108, "band_gap_eV": 0.0, "band_gap_with_spin_orbit_eV": 0.0, "magnetic_order": "none"}, "notes_on_the_results": {"notes": ["The remaining notes are on the crystal's structure and ground state.", "The crystal lies 108 meV per atom above another structure of this formula, a measured one (COD 8104281) in space group Pnma.", "The ground state's bands, in r²SCAN+rVV10, touch or overlap only slightly, and that functional can close a real gap."]}, "run_times": {"this_property": ["HSE06 single point with band energies, 2 runs (4 atoms): 5 s (50 k-points, bands at 2 k-points) and 15 s (147 k-points, bands at 3 k-points) on 16 vCPUs (AMD EPYC).", "HSE06+SOC single point with band energies (4 atoms, 50 k-points, bands at 2 k-points): 31 s on 16 vCPUs (AMD EPYC).", "Together these used 14 vCPU-minutes."]}}